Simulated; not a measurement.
{"formula": "Pd2AuGa", "space_group": "Fmmm", "property": "Mössbauer parameters", "of": {"nucleus": "197Au"}, "method": {"name": "r²SCAN", "program": "dft", "known_error": "Those of linear gold(I) were 11 to 38% too small, and those of square-planar gold(III) up to 1.9 mm/s off, most of all where the measured one is near zero."}, "notes": ["Spin–orbit coupling is left out, which can move the gradients at and beside Au. In our tests it moved some heavy elements' by next to nothing, and Bi's in Bi₂Se₃ by over half."], "structure": {"cell": {"a": 7.553, "b": 7.97, "c": 8.162}, "sites": [["Pd", "8f", 0.25, 0.25, 0.25], ["Pd", "8g", 0.2071, 0, 0], ["Au", "8h", 0, 0.2881, 0], ["Ga", "8i", 0, 0, 0.2483]], "relaxed_in": "r²SCAN", "starting_structure": "a calculated one from the Alexandria database"}, "values": {"sites": {"Au": {"isomer_shift_mm_per_s": null, "quadrupole_splitting_mm_per_s": -1.63, "Vzz_1e21_V_per_m2": -15.4, "asymmetry": 0.04, "Vzz_axis": "along a"}}}, "ground_state": {"method": "r²SCAN", "program": "dft", "energy_above_hull_meV_per_atom": 38, "magnetic_order": "none"}, "notes_on_the_results": {"notes": ["The parameters are for atoms at rest. Velocities are for the γ ray of 77.3 keV. The splitting has the sign of eQVzz, for the ground level's tabulated quadrupole moment Q of +547 mb (Stone, IAEA, INDC(NDS)-0833, 2021).", "At Au the isomer shift comes out as +1.24 mm/s.", "By Löwdin's projections in the DFT code, Au's d orbitals hold 9.65 electrons, and dxy + dx²−y² − (dxz + dyz)/2 − dz² is −0.04, with z along the axis of Vzz. These counts move charge from anions to cations, so they compare only between sites with like neighbours, and to about 0.03 electron. A positive imbalance makes Vzz more positive, but uneven p orbitals, which aren't counted, often outweigh it.", "The isomer shift is against a source in Pt, from the density at the nucleus by a straight line that is fitted to the measured shifts of 12 sites. It misses those by nearly a fifth of their range, so the shift isn't given as a value."]}, "run_times": {"this_property": ["r²SCAN single point with electric field gradients (8 atoms, 15×15×15 k-mesh): 54 s on 4 vCPUs (AMD EPYC).", "r²SCAN single point with electric field gradients on a coarser k-mesh as a check (8 atoms, 12×12×12 k-mesh): 92 s on 4 vCPUs (Intel Xeon).", "r²SCAN single point (8 atoms, 9×9×9 k-mesh): 28 s on 4 vCPUs (AMD EPYC).", "Together these used 12 vCPU-minutes."]}}